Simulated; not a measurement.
{"step": "the O vacancy + H₂ → 2 H on its cations", "site": "a vacancy of O", "place": "1.4 Å into the amorphous InGa₃Zn₂O₈ from interface 1, amorphous InGa₃Zn₂O₈ under amorphous HfO₂", "stack": "amorphous HfO₂ on amorphous InGa₃Zn₂O₈", "series": ["the reactions of one O vacancy (at O213, a vacancy of O) in a stack of amorphous HfO₂ on amorphous InGa₃Zn₂O₈, by the reagent", "the step the O vacancy + H₂ → 2 H on its cations, at the O vacancy of amorphous InGa₃Zn₂O₈ in a stack of amorphous HfO₂ on amorphous InGa₃Zn₂O₈, by its depth at interface 1, amorphous InGa₃Zn₂O₈ under amorphous HfO₂", "the O vacancy + H₂ → 2 H on its cations, at the vacancy that O213 leaves in a stack of amorphous HfO₂ on amorphous InGa₃Zn₂O₈, and in stacks made from the same glass, by the channel's share of In among In and Ga"], "model": "The clean cell has 260 atoms and is 11.0 × 11.0 Å in the plane. It repeats 14 Å of amorphous InGa₃Zn₂O₈ and 12 Å of amorphous HfO₂, with no vacuum. The periodic stack has 14 Å of amorphous InGa₃Zn₂O₈ and 12 Å of amorphous HfO₂, with two abrupt interfaces and no hydrogen. Both glasses were melted and quenched together, with walls to keep their cations from mixing, on the learned potential NEP89, and then annealed on the learned potential PET-MAD, while a restraint kept the layers from polarising along the normal. This one was chosen from 8 that r²SCAN relaxed, by their energies, gaps, built-in fields and odd coordinations. It was quenched as InGaZnO₄, and Ga then replaced half of the In, evenly in depth and on the sites with fewer neighbours. r²SCAN aged it by keeping whichever of 601 local disturbances lowered it, and relaxed its atoms and its period at a fixed area. The glass rearranged on that replacement, with atoms moving by up to 2.3 Å, so a site may have other neighbours than in the InGaZnO₄ stack. It is one model of many possible local structures.", "method": "Plane-wave PAW DFT in our DFT code, with waves that fade out about a cutoff of 510 eV and end at 561, the one k-point (¼, ¼, ¼) and 0.01 eV of Gaussian smearing. A model of springs sketched routes for this step, with its possible partners and the sides from which they meet. PET-MAD and another learned potential followed those, and proposed 2 routes. The meta-GGA r²SCAN took a single point at each one's top, and relaxed the ends of the lowest 1, with all atoms free in a fixed lattice. It ran a climbing-image nudged elastic band of five inner images on 1 of them. The screened hybrid HSE06 then relaxed that route's ends and band again. The values in the double range-separated hybrid HISS are single points on HSE06's structures. The values in r²SCAN+rVV10 and the GGA RPBE are single points on r²SCAN's structures. The periodic images of each stage's fitted dipole are removed by this study's own model of layered dielectrics. Every functional's start, top and end were solved with a search for lower electronic states. This is one step at one site of one model, and another mechanism can be lower. The energies have no vibrations, tunnelling or temperature.", "known_errors": "Against 10 measured activation energies of H₂'s reaction with dangling bonds and of the H's loss, with zero-point terms, HSE06 was 0.35 eV off on average (16% of their size). That missed our marks, but beat predicting no change between like cases. The others' mean misses were: HISS 0.36 eV (17%), r²SCAN 0.39 eV (18%). At the Si and Ge of a channel, its barriers counted from H₂ in the gas were on average 0.33 eV too low (21%), and its energies to free an H atom 0.48 eV too high (18%). Some of the measured barriers count from H₂ dissolved in the oxide, which could move that first error by 0.1 eV (6%) either way. Those are all in Si, SiGe, SiC or SiO₂, and no other material's, passivant's or step's energy was checked. In 162 cases drawn at random, a wider search from another seed found a top over 0.1 eV lower in r²SCAN for 11, by up to 1.05 eV (65% of its barrier). In 124 cases, VASP's r²SCAN barrier on the same structures differed by 0.01 eV on average (0.9%). A site alone was relaxed once from the clean stack's structure, with no search for lower forms. ", "notes": ["The two paths differ in whether Zn57–O193 changes, so some of the functionals' spread may come from that."], "conventions": "The reaction energy is the end's less the start's. Each is this route's own local minimum, with the reactants or the products side by side, and their lowest form can lie well under it. Atoms keep their numbers in the clean stack, but for added ones and the site's own H, which follow those, and z runs across the layers. Each near atom is given in one periodic image, so a bond may cross the cell's edge. An IAO charge is an atom's charge in our DFT code's intrinsic atomic orbitals.", "bonds_in_HSE06": {"broken": ["Ga21–Ga33", "H261–H262"], "formed": ["In23–O114", "Ga33–H262"]}, "barrier_eV": {"HSE06": 0.8, "HISS": 0.77}, "reverse_barrier_eV": {"HSE06": 0.65, "HISS": 0.92}, "reaction_energy_eV": {"HSE06": 0.15, "HISS": -0.15}, "agreement_of_the_functionals": {"spread_of_the_barrier": "0.23 eV, or 29% of HSE06's barrier", "all_give_the_reaction_energy_one_sign": false}, "paths": {"HSE06": {"distance_along_it_angstrom": [0.0, 0.06, 1.08, 1.38, 2.33, 3.14, 3.77], "uncorrected_energy_eV": [0.0, 0.0, 0.14, 0.21, 0.8, 0.22, 0.15], "lengths_angstrom": {"Ga21–Ga33": [2.62, 2.62, 2.75, 2.86, 3.17, 3.35, 3.45], "Ga21–H261": [3.41, 3.44, 3.35, 3.31, 3.25, 3.62, 3.96], "In23–O114": [2.75, 2.74, 2.59, 2.52, 2.32, 2.26, 2.21], "Ga33–H262": [2.84, 2.83, 2.37, 2.27, 1.72, 1.54, 1.54], "Hf161–H261": [2.25, 2.25, 2.25, 2.23, 1.96, 1.87, 1.87], "H261–H262": [0.76, 0.76, 0.76, 0.77, 1.13, 2.08, 2.34]}}}, "rates": {"about": "Estimates as (kT/h) exp(−barrier/kT), with any zero-point term above, and with no entropy or tunnelling. They are for atoms that already lie as at that end, so the supply of a reactant isn't in them. A barrier under 0.15 eV has none, nor has a path with no top between its ends, or an end that is held or that lies over a dip. The isotope ratio is from the harmonic partition functions of the modes above. An error of 0.1 eV is a factor of 18 at 125 °C, and of 6 at 400 °C.", "forward at 125 °C": {"log10_per_second": {"HSE06": 4.3, "HISS": 4.7}, "spread_in_decades": 2.9, "rate_over_that_with_D_for_every_moving_H": 3.9}, "forward at 400 °C": {"log10_per_second": {"HSE06": 8.0, "HISS": 8.3}, "spread_in_decades": 1.7, "rate_over_that_with_D_for_every_moving_H": 2.6}, "reverse at 125 °C": {"log10_per_second": {"HSE06": 5.6, "HISS": 2.1}, "spread_in_decades": 8.0, "rate_over_that_with_D_for_every_moving_H": 2.1}, "reverse at 400 °C": {"log10_per_second": {"HSE06": 8.8, "HISS": 6.8}, "spread_in_decades": 4.7, "rate_over_that_with_D_for_every_moving_H": 1.7}}, "electrons_in_HSE06": {"gap of amorphous InGa₃Zn₂O₈, eV": 2.86, "start": {"iao_charges": {"H261": 0.03, "H262": 0.05, "Ga33": 0.54, "Ga21": 0.8, "Hf161": 1.54}, "localised orbitals over the valence edge of amorphous InGa₃Zn₂O₈": [{"eV": 1.89, "spin": "both", "filling": 1.0, "largest_shares": {"Ga33": 0.3, "Ga21": 0.13, "O197": 0.11, "O114": 0.08}}]}, "top": {"iao_charges": {"H261": -0.23, "H262": 0.01, "Ga33": 0.6, "Ga21": 0.99, "Hf161": 1.51}, "localised orbitals over the valence edge of amorphous InGa₃Zn₂O₈": [{"eV": 2.15, "spin": "both", "filling": 1.0, "largest_shares": {"H261": 0.26, "Ga33": 0.17, "H262": 0.16, "O197": 0.05}}]}, "end": {"iao_charges": {"H261": -0.34, "H262": -0.16, "Ga33": 0.82, "Ga21": 1.02, "Hf161": 1.47}, "localised orbitals over the valence edge of amorphous InGa₃Zn₂O₈": [{"eV": 1.11, "spin": "both", "filling": 1.0, "largest_shares": {"H261": 0.57, "Hf161": 0.09}}]}}, "ends_in_HSE06": {"start": [{"atom": "H261", "bonds_angstrom": {"H262": 0.758, "Hf161": 2.248}, "bond_angles_degrees": [82.5]}, {"atom": "H262", "bonds_angstrom": {"H261": 0.758}}, {"atom": "Ga33", "bonds_angstrom": {"O209": 1.915, "O114": 1.945, "O79": 1.998, "Ga21": 2.62}, "bond_angles_degrees": [87.0, 94.5, 109.3, 110.0, 112.9, 139.8]}, {"atom": "Ga21", "bonds_angstrom": {"O85": 1.828, "O197": 1.91, "O251": 1.933, "O227": 2.131, "Ga33": 2.62}}, {"atom": "Hf161", "bonds_angstrom": {"O72": 2.005, "O137": 2.01, "O114": 2.043, "O210": 2.099, "O229": 2.101, "H261": 2.248}}], "end": [{"atom": "H261", "bonds_angstrom": {"Hf161": 1.868}}, {"atom": "H262", "bonds_angstrom": {"Ga33": 1.535}}, {"atom": "Ga33", "bonds_angstrom": {"H262": 1.535, "O209": 1.842, "O114": 1.872, "O79": 1.894}, "bond_angles_degrees": [94.6, 106.5, 106.6, 107.8, 118.9, 118.9]}, {"atom": "Ga21", "bonds_angstrom": {"O85": 1.78, "O197": 1.853, "O227": 1.876, "O251": 1.921}, "bond_angles_degrees": [87.7, 92.8, 99.8, 100.9, 109.3, 152.3]}, {"atom": "Hf161", "bonds_angstrom": {"H261": 1.868, "O72": 2.008, "O229": 2.07, "O210": 2.072, "O137": 2.13, "O114": 2.391}}]}, "near_atoms_in_HSE06_angstrom": {"start": {"H262": [-1.28, 0.78, 0.7], "H261": [-1.39, 0.16, 1.12], "Ga33": [1.02, 0.78, -0.95], "O114": [0.95, 1.84, 0.68], "Ga21": [0.88, -1.8, -0.5], "Hf161": [0.18, 1.09, 2.42], "O251": [-0.74, -2.0, -1.54], "O85": [0.44, -2.12, 1.24], "O104": [-2.41, 0.83, -1.22], "Ga19": [-2.33, -0.99, -1.36], "O209": [0.01, 2.18, -1.78], "O197": [1.87, -1.69, -2.13], "O76": [-2.71, -1.5, 0.37], "O72": [1.74, -0.1, 2.82], "Zn41": [-1.42, -2.71, 1.17], "Zn51": [0.09, 3.42, -0.23], "Ga29": [0.27, -1.44, -3.23], "O79": [2.71, 1.18, -1.95], "Zn60": [3.17, -0.33, 1.5], "O229": [-1.1, -0.23, 3.44], "O210": [-1.49, 2.23, 2.98], "Zn55": [-3.78, -0.64, 1.63], "O82": [3.86, -1.26, -0.08], "O227": [1.02, -3.91, -0.73], "O137": [1.29, 2.33, 3.54], "In23": [3.18, 3.3, 0.03], "O63": [-4.33, 1.14, 0.99], "In26": [-0.79, -4.19, -1.76], "Ga20": [3.6, -2.29, -2.09], "Hf170": [2.8, 1.0, 4.21]}, "top, those over 0.1 Å from the start": {"H262": [0.0, 0.0, 0.0], "H261": [-0.77, 0.29, 0.78], "Ga33": [1.06, 0.9, -1.02], "O114": [1.2, 2.01, 0.59], "Ga21": [0.89, -2.22, -0.46], "Hf161": [0.15, 1.08, 2.32], "O85": [0.5, -2.28, 1.28], "O197": [1.84, -1.65, -1.94], "Zn55": [-3.67, -0.59, 1.64], "O227": [0.98, -4.09, -0.78], "In23": [3.1, 3.24, 0.1], "O63": [-4.24, 1.19, 1.02], "In26": [-0.87, -4.25, -1.79], "Ga20": [3.62, -2.22, -2.0]}, "end, those over 0.1 Å from the start": {"H262": [0.54, -0.31, -0.55], "H261": [-0.95, 0.92, 0.77], "Ga33": [1.09, 1.05, -1.01], "O114": [1.33, 2.07, 0.54], "Ga21": [0.93, -2.35, -0.46], "Hf161": [0.06, 1.11, 2.33], "O251": [-0.68, -2.13, -1.49], "O85": [0.53, -2.32, 1.27], "O104": [-2.5, 0.78, -1.4], "O209": [-0.07, 2.25, -1.8], "O197": [1.86, -1.74, -1.94], "O72": [1.67, -0.04, 2.69], "Ga29": [0.31, -1.52, -3.15], "O210": [-1.49, 2.25, 3.1], "Zn55": [-3.61, -0.57, 1.62], "O227": [0.99, -4.19, -0.78], "O137": [1.32, 2.41, 3.45], "In23": [3.17, 3.24, 0.15], "O63": [-4.2, 1.2, 1.02], "In26": [-0.88, -4.29, -1.79]}}, "run_times": ["r²SCAN relaxation in our DFT code (260 atoms): 227 s on 16 vCPUs (AMD EPYC).", "r²SCAN single point with a search for lower states in our DFT code, 5 runs (259 to 261 atoms): 201 to 352 s each on 32 vCPUs (AMD EPYC).", "sketches of the reaction's routes from a model of springs: 6 s on 2 vCPUs (AMD EPYC).", "searches for saddles and their ends with a learned potential, and not DFT (261 atoms): 33 s on one shared H100.", "r²SCAN single point in our DFT code, 2 runs (261 atoms): 82 to 107 s each on 16 vCPUs (AMD EPYC).", "r²SCAN relaxation of a reaction's end in our DFT code, 3 runs (259 to 261 atoms): 225 to 404 s each on 16 vCPUs (AMD EPYC, Intel Xeon).", "search of the reaction's routes with the learned potential PET-MAD (261 atoms): 1,473 s on 16 vCPUs (AMD EPYC).", "r²SCAN elastic band in our DFT code (261 atoms): 1,168 s on 32 vCPUs (AMD EPYC).", "HSE06 relaxation in our DFT code (260 atoms): 405 s on 32 vCPUs (AMD EPYC).", "HSE06 single point with a search for lower states in our DFT code (260 atoms): 1,134 s on 32 vCPUs (AMD EPYC).", "HSE06 relaxation of a reaction's end in our DFT code, 3 runs (259 to 261 atoms): 24 to 30 s each on one H200.", "HSE06 elastic band in our DFT code (261 atoms): 171 s on one H200.", "HSE06 single point with a search for lower states in our DFT code, 2 runs (261 atoms): 62 to 65 s each on one H200.", "HSE06 single point with a search for lower states in our DFT code, 2 runs (259 to 261 atoms): 63 to 64 s each on one H100.", "HISS single point with a search for lower states in our DFT code, 4 runs (259 to 261 atoms): 86 to 106 s each on one H200.", "HISS single point with a search for lower states in our DFT code (260 atoms): 1,857 s on 32 vCPUs (Intel Xeon).", "RPBE single point with a search for lower states in our DFT code, 5 runs (259 to 261 atoms): 117 to 169 s each on 32 vCPUs (AMD EPYC, Intel Xeon).", "r²SCAN+rVV10 single point with a search for lower states in our DFT code, 5 runs (259 to 261 atoms): 141 to 182 s each on 32 vCPUs (AMD EPYC, Intel Xeon).", "r²SCAN displacements of hydrogen in our DFT code, 3 runs (261 atoms): 699 to 938 s each on 16 vCPUs (AMD EPYC)."]}